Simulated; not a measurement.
{"series": "The ions of MoClₙ(CO)2, in the gas", "what_changes": "the number of Cl ligands, n", "about": "These values are gathered from the members' own records, and the series may have further members that aren't given here. A pair of members is compared in the methods that have both. The methods disagree on it if two put it in opposite orders, each by more than any stated margin, and it's otherwise too close to tell if one is within that margin. Signs are counted likewise. A percentage is null where the mean size is within the margin. Agreement between methods doesn't show that they're right.", "quantities": [{"quantity": "the vertical ionisation energy, in eV", "methods_and_checks": ["Single points in PySCF, in a triple-zeta basis with diffuse functions (quadruple zeta for CCSD(T)), on ωB97X-D3(BJ) structures, with a shared spin–orbit shift and, unless the value is vertical, zero-point energy. A member may never have been made. The check that follows covers only the members that are marked as within it. On 24 measured vertical ionisation energies of transition metals' compounds (d⁰ and d¹⁰ halides and oxides, metallocenes and two carbonyls), ωB97M-V is off by a mean of 0.22 eV (2.3%), which passes the limit of 5% that was set beforehand, as do its trends."], "members": [{"member": "Mo(CO)2", "note": "It's within the check. The singlet of Mo(CO)2 lies too close to its triplet to be sure of its spin.", "ωB97M-V": 7.27, "PBE0-D3(BJ)": 7.47, "r²SCAN-D4": 7.58, "B2GP-PLYP-D3(BJ)": 7.62, "CCSD(T)": 7.46}, {"member": "MoCl(CO)2", "note": "The methods disagree on the spin of MoCl(CO)2: the doublet is lower in B2GP-PLYP-D3(BJ), by up to 0.02 eV. The relaxed MoCl(CO)2 is taken as the quartet in every method.", "ωB97M-V": 8.42, "PBE0-D3(BJ)": 8.5, "r²SCAN-D4": 8.49, "B2GP-PLYP-D3(BJ)": 8.53, "CCSD(T)": 8.44}, {"member": "MoCl2(CO)2", "ωB97M-V": 8.74, "PBE0-D3(BJ)": 8.78, "r²SCAN-D4": 8.69, "B2GP-PLYP-D3(BJ)": 8.65, "CCSD(T)": 8.66}], "agreement": {"margin": 0.05, "all methods": {"on_each_member's_sign": {"agree": 3, "disagree": 0}, "on_each_pair's_order": {"agree": 3, "disagree": 0}}, "PBE0-D3(BJ) against ωB97M-V": {"on_each_member's_sign": {"agree": 3, "disagree": 0}, "on_each_pair's_order": {"agree": 3, "disagree": 0}, "mean_difference": 0.107, "mean_absolute_difference_as_percent_of_the_mean_size": 1.3, "mean_absolute_difference_in_changes_between_members_as_percent_of_their_mean_size": 10.9}, "r²SCAN-D4 against ωB97M-V": {"on_each_member's_sign": {"agree": 3, "disagree": 0}, "on_each_pair's_order": {"agree": 3, "disagree": 0}, "mean_difference": 0.11, "mean_absolute_difference_as_percent_of_the_mean_size": 1.8, "mean_absolute_difference_in_changes_between_members_as_percent_of_their_mean_size": 24.5}, "B2GP-PLYP-D3(BJ) against ωB97M-V": {"on_each_member's_sign": {"agree": 3, "disagree": 0}, "on_each_pair's_order": {"agree": 3, "disagree": 0}, "mean_difference": 0.123, "mean_absolute_difference_as_percent_of_the_mean_size": 2.3, "mean_absolute_difference_in_changes_between_members_as_percent_of_their_mean_size": 29.9}, "CCSD(T) against ωB97M-V": {"on_each_member's_sign": {"agree": 3, "disagree": 0}, "on_each_pair's_order": {"agree": 3, "disagree": 0}, "mean_difference": 0.0433, "mean_absolute_difference_as_percent_of_the_mean_size": 1.2, "mean_absolute_difference_in_changes_between_members_as_percent_of_their_mean_size": 18.4}}}, {"quantity": "the adiabatic ionisation energy, in eV", "methods_and_checks": ["Single points in PySCF, in a triple-zeta basis with diffuse functions (quadruple zeta for CCSD(T)), on ωB97X-D3(BJ) structures, with a shared spin–orbit shift and, unless the value is vertical, zero-point energy. A member may never have been made. Each ion has the lowest form that any start reached. Other isomers weren't searched for, and may lie lower. The check that follows covers only the members that are marked as within it. On 23 measured adiabatic ionisation energies of transition metals' compounds (small oxides, carbonyls, Cp compounds and three monofluorides), ωB97M-V is off by a mean of 0.22 eV (2.9%), which passes the limit of 5% that was set beforehand, as do its trends."], "members": [{"member": "Mo(CO)2", "note": "It's within the check. CCSD(T) is unsure, since its triples move it by 0.76 eV for this value. The singlet of Mo(CO)2 lies too close to its triplet to be sure of its spin.", "ωB97M-V": 6.62, "PBE0-D3(BJ)": 7.08, "r²SCAN-D4": 7.32, "B2GP-PLYP-D3(BJ)": 7.12, "CCSD(T)": 6.81}, {"member": "MoCl(CO)2", "note": "The methods disagree on the spin of MoCl(CO)2: the doublet is lower in B2GP-PLYP-D3(BJ), by up to 0.02 eV. The relaxed MoCl(CO)2 is taken as the quartet in every method. The quintet of MoCl(CO)2⁺ lies too close to its triplet to be sure of its spin.", "ωB97M-V": 7.79, "PBE0-D3(BJ)": 7.92, "r²SCAN-D4": 7.91, "B2GP-PLYP-D3(BJ)": 7.87, "CCSD(T)": 7.92}, {"member": "MoCl2(CO)2", "ωB97M-V": 8.3, "PBE0-D3(BJ)": 8.45, "r²SCAN-D4": 8.47, "B2GP-PLYP-D3(BJ)": 8.34, "CCSD(T)": 8.34}], "agreement": {"margin": 0.05, "all methods": {"on_each_member's_sign": {"agree": 3, "disagree": 0}, "on_each_pair's_order": {"agree": 3, "disagree": 0}}, "PBE0-D3(BJ) against ωB97M-V": {"on_each_member's_sign": {"agree": 3, "disagree": 0}, "on_each_pair's_order": {"agree": 3, "disagree": 0}, "mean_difference": 0.247, "mean_absolute_difference_as_percent_of_the_mean_size": 3.3, "mean_absolute_difference_in_changes_between_members_as_percent_of_their_mean_size": 19.6}, "r²SCAN-D4 against ωB97M-V": {"on_each_member's_sign": {"agree": 3, "disagree": 0}, "on_each_pair's_order": {"agree": 3, "disagree": 0}, "mean_difference": 0.33, "mean_absolute_difference_as_percent_of_the_mean_size": 4.4, "mean_absolute_difference_in_changes_between_members_as_percent_of_their_mean_size": 34.5}, "B2GP-PLYP-D3(BJ) against ωB97M-V": {"on_each_member's_sign": {"agree": 3, "disagree": 0}, "on_each_pair's_order": {"agree": 3, "disagree": 0}, "mean_difference": 0.207, "mean_absolute_difference_as_percent_of_the_mean_size": 2.7, "mean_absolute_difference_in_changes_between_members_as_percent_of_their_mean_size": 27.4}, "CCSD(T) against ωB97M-V": {"on_each_member's_sign": {"agree": 3, "disagree": 0}, "on_each_pair's_order": {"agree": 3, "disagree": 0}, "mean_difference": 0.12, "mean_absolute_difference_as_percent_of_the_mean_size": 1.6, "mean_absolute_difference_in_changes_between_members_as_percent_of_their_mean_size": 8.9}}}, {"quantity": "the adiabatic electron affinity, in eV", "methods_and_checks": ["Single points in PySCF, in a triple-zeta basis with diffuse functions (quadruple zeta for CCSD(T)), on ωB97X-D3(BJ) structures, with a shared spin–orbit shift and, unless the value is vertical, zero-point energy. A member may never have been made. Each ion has the lowest form that any start reached. Other isomers weren't searched for, and may lie lower. The check that follows covers only the members that are marked as within it. On 36 measured adiabatic electron affinities of transition metals' compounds (mostly oxides and carbonyls, with only two halides), ωB97M-V is off by a mean of 0.20 eV (9.8%), which passes the limit of 12% that was set beforehand, as do its trends."], "members": [{"member": "Mo(CO)2", "note": "It's within the check. ωB97M-V is 0.37 eV from CCSD(T) for this value, so the main value is unsure. The singlet of Mo(CO)2 lies too close to its triplet to be sure of its spin.", "ωB97M-V": 1.09, "PBE0-D3(BJ)": 1.27, "r²SCAN-D4": 1.39, "B2GP-PLYP-D3(BJ)": 1.35, "CCSD(T)": 1.46}, {"member": "MoCl(CO)2", "note": "The methods disagree on the spin of MoCl(CO)2: the doublet is lower in B2GP-PLYP-D3(BJ), by up to 0.02 eV. The relaxed MoCl(CO)2 is taken as the quartet in every method.", "ωB97M-V": 2.27, "PBE0-D3(BJ)": 2.45, "r²SCAN-D4": 2.54, "B2GP-PLYP-D3(BJ)": 2.69, "CCSD(T)": 2.57}, {"member": "MoCl2(CO)2", "ωB97M-V": 2.74, "PBE0-D3(BJ)": 2.82, "r²SCAN-D4": 2.83, "B2GP-PLYP-D3(BJ)": 3.04, "CCSD(T)": 2.97}], "agreement": {"margin": 0.05, "all methods": {"on_each_member's_sign": {"agree": 3, "disagree": 0}, "on_each_pair's_order": {"agree": 3, "disagree": 0}}, "PBE0-D3(BJ) against ωB97M-V": {"on_each_member's_sign": {"agree": 3, "disagree": 0}, "on_each_pair's_order": {"agree": 3, "disagree": 0}, "mean_difference": 0.147, "mean_absolute_difference_as_percent_of_the_mean_size": 7.2, "mean_absolute_difference_in_changes_between_members_as_percent_of_their_mean_size": 6.1}, "r²SCAN-D4 against ωB97M-V": {"on_each_member's_sign": {"agree": 3, "disagree": 0}, "on_each_pair's_order": {"agree": 3, "disagree": 0}, "mean_difference": 0.22, "mean_absolute_difference_as_percent_of_the_mean_size": 10.8, "mean_absolute_difference_in_changes_between_members_as_percent_of_their_mean_size": 12.7}, "B2GP-PLYP-D3(BJ) against ωB97M-V": {"on_each_member's_sign": {"agree": 3, "disagree": 0}, "on_each_pair's_order": {"agree": 3, "disagree": 0}, "mean_difference": 0.327, "mean_absolute_difference_as_percent_of_the_mean_size": 16.1, "mean_absolute_difference_in_changes_between_members_as_percent_of_their_mean_size": 9.7}, "CCSD(T) against ωB97M-V": {"on_each_member's_sign": {"agree": 3, "disagree": 0}, "on_each_pair's_order": {"agree": 3, "disagree": 0}, "mean_difference": 0.3, "mean_absolute_difference_as_percent_of_the_mean_size": 14.8, "mean_absolute_difference_in_changes_between_members_as_percent_of_their_mean_size": 8.5}}}, {"quantity": "the peak of the total cross section for ionisation by electrons, in Å²", "methods_and_checks": ["The binary-encounter-Bethe (BEB) model, on PySCF's Hartree–Fock orbitals with its threshold moved to DFT's ionisation energy, or on G₀W₀'s levels from ωB97X-D3(BJ). Both have core potentials beyond Ne. On 1 measured peak cross section of a transition metal's compound, BEB on Hartree–Fock's levels is off by 0.30 Å² (2.0%), but that is too few to judge."], "members": [{"member": "Mo(CO)2", "note": "The singlet of Mo(CO)2 lies too close to its triplet to be sure of its spin.", "BEB on Hartree–Fock's levels": 11.6, "BEB on G₀W₀'s levels": 13.7}, {"member": "MoCl(CO)2", "note": "The methods disagree on the spin of MoCl(CO)2: the doublet is lower in B2GP-PLYP-D3(BJ), by up to 0.02 eV. The relaxed MoCl(CO)2 is taken as the quartet in every method.", "BEB on Hartree–Fock's levels": 12.7, "BEB on G₀W₀'s levels": 15.1}, {"member": "MoCl2(CO)2", "BEB on Hartree–Fock's levels": 15.4, "BEB on G₀W₀'s levels": 17.9}], "agreement": {"BEB on G₀W₀'s levels against BEB on Hartree–Fock's levels": {"on_each_member's_sign": {"agree": 3, "disagree": 0}, "on_each_pair's_order": {"agree": 3, "disagree": 0}, "mean_difference": 2.33, "mean_absolute_difference_as_percent_of_the_mean_size": 17.6, "mean_absolute_difference_in_changes_between_members_as_percent_of_their_mean_size": 10.5}}}, {"quantity": "the mean static electronic polarisability, in Å³", "methods_and_checks": ["ωB97M-V without its VV10 term, in PySCF, with all electrons in x2c-TZVPPall and diffuse functions. The polarisability is the electronic part alone, from the dipole in small static fields. The check that follows covers only the members that are marked as within it. On 16 measured polarisabilities (of hydrides, halides, three metallocenes and OsO4), ωB97M-V is off by a mean of 0.31 Å³ (3.6%), which passes the limit of 6% that was set beforehand, as do its trends."], "members": [{"member": "Mo(CO)2", "note": "The singlet of Mo(CO)2 lies too close to its triplet to be sure of its spin.", "ωB97M-V": 12.5}, {"member": "MoCl(CO)2", "note": "The methods disagree on the spin of MoCl(CO)2: the doublet is lower in B2GP-PLYP-D3(BJ), by up to 0.02 eV. The relaxed MoCl(CO)2 is taken as the quartet in every method.", "ωB97M-V": 13.5}, {"member": "MoCl2(CO)2", "ωB97M-V": 15.0}]}]}